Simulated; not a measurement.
{"material": "amorphous Si₇₉La₂₁ oxynitride with 54% N", "family": "silicate glasses and oxynitrides", "design": {"base": "Si", "second": "La", "second_percent": 21, "third": null, "third_percent": 0, "fourth": null, "fourth_percent": 0, "nitrogen": 54}, "nominal_atomic_percent": {"La": 8.43, "N": 32.33, "O": 27.54, "Si": 31.7}, "method": "One cell of this glass, which learned potentials quenched from the melt and DFT then relaxed. One cell's values scatter about the glass's. Springs kept the hot anions from pairing. So fast a quench leaves more disorder than a real glass has, and the composition may really crystallise or unmix. VASP then calculated the cells in r²SCAN+rVV10 at one k-point, without spin. A cell counts as relaxed if no force is over 0.15 eV/Å. A learned potential proposes how the ions follow a strain or a field, and directions in which it slides are pinned. That can leave one cell's modulus a fifth too high. The moduli are Voigt's averages, an upper bound. Neighbours are counted within 1.32 times the cation's usual distance to its three nearest anions, and their means are over the cations. The mean bond length averages each kind of bond's median. The formation energy is from the elements' crystals and molecules, whose runs had their own cutoff and k-meshes, with no correction. The electrons' responses are plain r²SCAN's. The spectrum is of independent electrons on a finer mesh, with the empty bands raised by HSE06's shift. Tauc's line is fitted where α is 30,000 to 200,000 per cm, and no gap is given where it ends well below the cells' lowest transitions. The index is at 633 nm, from ε∞ in a finite field, with that spectrum's dispersion.", "check_against_measurements": {"summary": "Against measurements on dense films and bulk glasses of oxides and oxynitrides, this method's mean error, and its root-mean-square error in a change, were: density 1% low and 5% (45 cases); Young's modulus 18% low and 21% (29 cases); index 1% high and 3% (34 cases); dielectric constant κ 3% low and 37% (76 cases); Tauc gap 13% low and 23% (31 cases, and 1 with no value). Over amorphous materials of all sorts, they were 1% high and 2% for 50 bond lengths, and 1% high and 13% for 53 coordination numbers. No formation energy or thermal conductivity was compared.", "properties": {"density": {"bar": "met", "least_change_taken_as_resolved": "12%"}, "Young's modulus": {"bar": "missed, with an error in a change of 21% (23% among films), against a bar of 11% and 64% for predicting no change", "least_change_taken_as_resolved": "26%"}, "refractive index": {"bar": "missed, with an error in a change of 4.1% among films, against a bar of 3.5% and 19% for predicting no change", "least_change_taken_as_resolved": "7%"}, "dielectric constant κ": {"bar": "missed, with an error in a change of 37% (45% among films), against a bar of 15% and 90% for predicting no change", "least_change_taken_as_resolved": "45%"}, "Tauc gap": {"bar": "missed, with an error in a change of 23%, against a bar of 9% and 39% for predicting no change", "least_change_taken_as_resolved": "26%"}, "mean bond length": {"bar": "missed, with an error in a change of 2.7% among films, against a bar of 2% and 22% for predicting no change", "least_change_taken_as_resolved": "4%"}, "mean coordination number": {"bar": "missed, with an error in a change of 13% (15% among films), against a bar of 10% and 69% for predicting no change", "least_change_taken_as_resolved": "17%"}}}, "atoms_in_the_cell": {"La": 9, "N": 33, "O": 28, "Si": 32}, "density_g_per_cm3": 3.677, "youngs_modulus_gpa": 133.426, "mean_coordination": 4.585, "mean_bond_length_angstrom": 1.983, "formation_energy_ev_per_atom": -2.087, "static_dielectric_constant": 10.218, "refractive_index": 1.897, "tauc_gap_ev": 4.831, "bulk_modulus_gpa": 89.72, "shear_modulus_gpa": 53.279, "electronic_dielectric_constant": 3.509, "hse06_gap_between_levels_at_gamma_ev": 4.354, "failures": [], "structure_from_the_learned_potential": {"cubic_cell_side_angstrom": 11.121, "positions_angstrom": {"La": [[2.27, 0.833, 2.036], [10.942, 0.869, 7.438], [6.766, 5.864, 10.114], [3.454, 0.753, 6.887], [7.983, 10.26, 5.357], [10.494, 8.228, 10.673], [9.257, 5.059, 5.073], [2.124, 5.156, 0.052], [2.797, 6.898, 7.653]], "N": [[0.422, 1.992, 3.334], [5.359, 7.969, 2.043], [9.826, 9.449, 7.234], [9.466, 5.001, 8.358], [10.153, 8.621, 1.893], [10.323, 3.049, 9.582], [1.252, 4.992, 8.739], [4.079, 9.274, 10.93], [5.946, 9.794, 4.103], [10.145, 7.677, 4.646], [6.573, 0.73, 6.436], [9.5, 3.367, 1.889], [7.62, 4.705, 3.302], [8.625, 7.55, 9.053], [3.449, 3.073, 1.088], [7.071, 0.929, 9.193], [5.224, 3.234, 3.424], [7.772, 6.302, 6.57], [6.059, 3.056, 7.648], [4.786, 10.777, 8.536], [8.835, 1.148, 0.246], [3.473, 5.503, 2.573], [2.769, 3.351, 3.665], [3.84, 0.847, 4.278], [7.156, 9.572, 7.583], [1.511, 10.909, 6.362], [1.411, 9.629, 0.94], [3.637, 4.623, 7.872], [1.11, 5.593, 4.646], [7.57, 3.649, 9.784], [1.174, 8.278, 5.796], [0.68, 10.357, 3.649], [6.208, 10.518, 0.146]], "O": [[1.77, 2.435, 7.455], [5.181, 2.823, 10.175], [2.603, 3.012, 9.802], [8.657, 2.586, 7.344], [7.438, 2.927, 5.11], [1.825, 7.997, 9.83], [9.648, 6.063, 2.745], [3.219, 9.509, 4.587], [9.936, 0.603, 5.256], [3.701, 0.766, 10.802], [8.663, 9.982, 9.875], [10.91, 5.747, 10.702], [0.389, 2.145, 0.696], [0.947, 4.425, 2.133], [5.515, 5.006, 5.884], [10.425, 6.839, 7.054], [7.843, 8.112, 3.304], [4.248, 10.419, 2.215], [10.994, 0.439, 9.767], [4.159, 2.851, 5.946], [2.852, 7.338, 0.959], [5.862, 7.177, 4.735], [4.821, 5.85, 0.311], [9.389, 0.561, 2.771], [8.106, 5.671, 0.693], [7.284, 2.018, 2.537], [1.327, 7.851, 3.083], [5.072, 7.089, 7.343]], "Si": [[0.591, 9.149, 2.349], [1.668, 9.85, 5.109], [6.212, 8.22, 3.567], [1.989, 4.83, 3.464], [8.864, 3.476, 8.767], [8.518, 9.134, 8.393], [4.723, 10.679, 10.187], [2.265, 3.714, 8.302], [3.977, 3.849, 2.462], [10.42, 1.653, 10.617], [6.881, 3.248, 3.563], [9.398, 7.691, 3.067], [8.948, 6.502, 7.772], [6.455, 2.549, 9.251], [8.647, 4.929, 2.0], [10.837, 4.77, 9.382], [7.714, 0.069, 10.548], [0.764, 7.207, 4.461], [0.031, 3.034, 2.101], [3.77, 2.397, 10.746], [10.68, 0.646, 3.821], [4.253, 6.7, 1.572], [8.717, 1.755, 1.849], [4.839, 3.989, 6.921], [4.421, 10.44, 3.9], [7.165, 2.274, 6.585], [6.1, 6.509, 6.213], [5.144, 9.492, 1.161], [4.02, 2.485, 4.385], [6.369, 10.996, 7.927], [2.499, 8.681, 0.044], [10.596, 8.287, 6.298]]}}, "structure_relaxed_by_dft": {"cubic_cell_side_angstrom": 11.138, "positions_angstrom": {"La": [[2.286, 0.837, 2.05], [10.965, 0.861, 7.447], [6.786, 5.86, 10.158], [3.469, 0.759, 6.89], [7.988, 10.244, 5.378], [10.514, 8.255, 10.694], [9.241, 5.088, 5.094], [2.119, 5.136, 0.064], [2.76, 6.895, 7.651]], "N": [[0.437, 1.977, 3.324], [5.355, 7.976, 2.041], [9.842, 9.47, 7.262], [9.495, 4.996, 8.327], [10.172, 8.619, 1.904], [10.343, 3.048, 9.58], [1.263, 4.986, 8.748], [4.075, 9.301, 10.948], [5.96, 9.796, 4.098], [10.158, 7.693, 4.661], [6.579, 0.703, 6.451], [9.518, 3.369, 1.885], [7.648, 4.702, 3.322], [8.649, 7.559, 9.082], [3.434, 3.086, 1.088], [7.091, 0.93, 9.214], [5.23, 3.253, 3.417], [7.782, 6.37, 6.583], [6.055, 3.027, 7.663], [4.792, 10.835, 8.564], [8.86, 1.155, 0.239], [3.45, 5.515, 2.557], [2.777, 3.355, 3.665], [3.87, 0.849, 4.286], [7.169, 9.587, 7.609], [1.526, 10.933, 6.365], [1.412, 9.652, 0.953], [3.646, 4.627, 7.871], [1.135, 5.612, 4.676], [7.592, 3.659, 9.779], [1.168, 8.304, 5.808], [0.676, 10.372, 3.658], [6.217, 10.533, 0.147]], "O": [[1.779, 2.434, 7.468], [5.209, 2.82, 10.211], [2.625, 3.021, 9.813], [8.661, 2.573, 7.343], [7.427, 2.903, 5.113], [1.803, 8.044, 9.834], [9.676, 6.064, 2.773], [3.219, 9.527, 4.585], [9.943, 0.602, 5.259], [3.699, 0.777, 10.839], [8.669, 9.991, 9.904], [10.92, 5.752, 10.7], [0.395, 2.161, 0.687], [0.934, 4.434, 2.153], [5.572, 5.007, 5.92], [10.442, 6.868, 7.084], [7.855, 8.11, 3.315], [4.249, 10.428, 2.221], [11.014, 0.436, 9.771], [4.172, 2.867, 5.942], [2.841, 7.353, 0.935], [5.87, 7.17, 4.723], [4.811, 5.858, 0.304], [9.412, 0.563, 2.764], [8.122, 5.698, 0.73], [7.297, 2.026, 2.528], [1.333, 7.867, 3.1], [5.04, 7.118, 7.313]], "Si": [[0.589, 9.163, 2.355], [1.669, 9.869, 5.112], [6.219, 8.223, 3.56], [1.983, 4.835, 3.477], [8.885, 3.477, 8.762], [8.531, 9.144, 8.416], [4.722, 10.707, 10.212], [2.283, 3.714, 8.314], [3.979, 3.862, 2.458], [10.444, 1.657, 10.624], [6.888, 3.249, 3.566], [9.417, 7.696, 3.081], [8.962, 6.515, 7.795], [6.477, 2.549, 9.269], [8.677, 4.932, 2.021], [10.856, 4.776, 9.377], [7.729, 0.075, 10.568], [0.77, 7.22, 4.478], [0.028, 3.034, 2.105], [3.785, 2.41, 10.772], [10.699, 0.64, 3.821], [4.234, 6.714, 1.568], [8.734, 1.759, 1.844], [4.858, 3.989, 6.934], [4.435, 10.453, 3.905], [7.162, 2.252, 6.589], [6.105, 6.533, 6.218], [5.149, 9.505, 1.16], [4.032, 2.493, 4.383], [6.38, 11.011, 7.952], [2.49, 8.711, 0.04], [10.611, 8.309, 6.315]]}}, "run_times": ["melt and quench on the learned potential PET-MAD-S 1.6 (with VASP's single points, to correct its pressure), 6 runs (97 to 102 atoms): 6,285 to 7,757 s each on 4 vCPUs (AMD EPYC).", "r²SCAN+rVV10 relaxation in VASP, 6 runs (97 to 102 atoms): 226 to 624 s each on 16 vCPUs (AMD EPYC, Intel Xeon).", "r²SCAN response to a field in VASP, 4 runs (100 to 102 atoms): 918 to 2,164 s each on 16 vCPUs (AMD EPYC, Intel Xeon).", "r²SCAN+rVV10 force constants in VASP, 4 runs (100 to 102 atoms): 575 to 1,134 s each on 16 vCPUs (AMD EPYC).", "r²SCAN+rVV10 elastic constants in VASP, 6 runs (97 to 102 atoms): 814 to 1,515 s each on 16 vCPUs (AMD EPYC, Intel Xeon).", "HSE06 levels in VASP, 4 runs (100 to 102 atoms): 150 to 223 s each on 16 vCPUs (AMD EPYC, Intel Xeon).", "r²SCAN optical spectrum in VASP, 4 runs (100 to 102 atoms): 575 to 1,133 s each on 16 vCPUs (AMD EPYC, Intel Xeon)."]}